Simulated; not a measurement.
{"formula": "LiSr2TaN3F", "space_group": "Pbca", "property": "band gap", "method": {"name": "HSE06, without phonons or spin–orbit coupling, but for the values that name the coupling", "program": "dft", "known_error": "We have no test on such crystals, and in our tests on other compounds of early transition metals HSE06 was usually wider than the measured gap, mostly an edge of absorption, by 0.4 to 1.0 eV."}, "notes": ["HSE06's band edges were sought on its k-mesh, at points where the ground state's bands lie at or near their edges, and where its own levels pointed to a narrower gap. So a place that symmetry doesn't fix is usually taken from those bands, and is only rough.", "The change that spin–orbit coupling makes to the gap is from HSE06 made self-consistent with it.", "Coordinates of k are in the reciprocal axes of the conventional cell."], "values": {"band_gap_eV": 4.1, "gap_type": "indirect, but nearly direct", "valence_top_at": "Γ", "conduction_bottom_at": "near k = (0.11, 0, 0.36)", "least_direct_gap_eV": 4.12, "least_direct_gap_at": "Γ", "band_gap_with_spin_orbit_eV": 4.09, "least_direct_gap_with_spin_orbit_eV": 4.1}, "structure": {"cell": {"a": 5.626, "b": 15.869, "c": 10.747}, "sites": [["Li", "8c", 0.2064, 0.0219, 0.1657], ["Sr", "8c", 0.2047, 0.0854, 0.4497], ["Sr", "8c", 0.2184, 0.2149, 0.1311], ["Ta", "8c", 0.1642, 0.1339, 0.8447], ["N", "8c", 0.1778, 0.611, 0.6805], ["N", "8c", 0.1906, 0.249, 0.3818], ["N", "8c", 0.2488, 0.5754, 0.994], ["F", "8c", 0.0431, 0.5825, 0.2552]], "relaxed_in": "r²SCAN", "starting_structure": "a calculated one from the Materials Project"}, "ground_state": {"method": "r²SCAN", "program": "dft", "energy_above_hull_meV_per_atom": 0, "band_gap_eV": 3.4, "band_gap_with_spin_orbit_eV": 3.38, "magnetic_order": "none"}, "notes_on_the_results": {"notes": ["At their nearest, the two edges' k-points lie 0.24 Å⁻¹ apart."]}, "run_times": {"this_property": ["HSE06 single point with band energies, 2 runs (64 atoms, 6 k-points): 47 s (bands at 1 k-point) and 97 s (bands at 7 k-points) on 32 vCPUs (AMD EPYC).", "HSE06+SOC single point with band energies (64 atoms, 6 k-points, bands at 1 k-point): 4.4 min on 32 vCPUs (Intel Xeon).", "Together these used 3.6 vCPU-hours."]}}